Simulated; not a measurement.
{"material": "In₀.₃₇₅Al₀.₆₂₅N/Al₀.₂₅Ga₀.₇₅N on ZnO(0001)", "family": "junctions of wurtzite nitrides and oxides", "design": {"substrate": "ZnO", "face": "0001", "first": "In0.375Al0.625N", "second": "Al0.25Ga0.75N"}, "junction": "In₀.₃₇₅Al₀.₆₂₅N/Al₀.₂₅Ga₀.₇₅N on ZnO(0001)", "substrate": "ZnO", "face": "0001", "method": "VASP 6.6.1, with our DFT code for larger cells. Each layer is strained to the substrate's lattice and relaxed in r²SCAN+rVV10. Its band edges are HSE06's, plus the shift that spin–orbit coupling gives the valence edge in r²SCAN. A superlattice of the two, relaxed in r²SCAN, lines them up. An alloy's conduction edge is the centre of its lowest unfolded valley. For the first layer, our DFT code then relaxed the small cell and several random ones of 256 atoms in r²SCAN+rVV10, under the same strain, and calculated their levels in HSE06. The random cells' mean edges take the place of the small cell's. They are lined up with that cell by the mean potential at their atoms. The two programs' energies are matched at the small cell's highest filled and lowest empty levels, and our DFT code's unfolded weights are scaled to match VASP's in the small cell. The superlattice, the spin–orbit shift and the structures that are shown are the small cell's.", "check_against_measurements": {"summary": "Against ten measured wurtzite junctions, all with GaN or ZnO as one side, changes in the barrier for holes were worse than predicting none. That comes from ScAlN on GaN, which missed a second-hand value (Jin et al., 2020, as quoted by Lonergan et al., 2026) by 0.79 eV. Our DFT code gives the same barrier within 0.01, and the cause is unchecked. Scandium was left out of these rules after that was seen. The other nine missed by 0.07 on average, where their measured barriers average only 0.11 and none is over 0.25, so they miss the bar too. Of four barriers for electrons, two came out at about half the measured value, and one at over twice it. Larger barriers are unchecked, and the gaps weren't scored.", "properties": {"barrier for electrons": {"bar": "missed, with only four measured junctions against the six needed, which were 0.18 eV off on barriers that average 0.33", "least_change_taken_as_resolved": "0.35 eV"}, "barrier for holes": {"bar": "missed, with an error in a change of 0.25 eV, or 0.09 without one junction with scandium, where predicting no change has 0.17 and the bar is half of that", "least_change_taken_as_resolved": "0.35 eV"}}, "failed": {"barrier for holes, counting one junction with scandium, which was then left out of the family": "an error in a change of 0.25 eV, against a bar of 0.09 and 0.17 for predicting no change"}}, "limits": "The atoms are at rest and the interfaces abrupt. Each layer is taken as coherent and uniform, whether or not it could be grown so. This method's gaps are mostly too small, by up to about 0.3 eV in cubic III–V compounds, 0.5 in cubic II–VI ones and 0.9 in ZnO, so it can close a narrow gap that is really open. On this polar face the layers' polarisation gives them fields. The barriers are the steps at the interfaces, without those. In the first layer, the small cell lines indium up in a chain, which tends to lift and split its top valence levels. That is why the edges are from larger cells. The splitting and the structures that are shown, the superlattice's too, have the chain, and aren't the random alloy's. The random cells' standard errors are only from the scatter between them, and their edges aren't known to have converged with their size. In the first layer, the highest level of some random cells is a tail state with little of Γ's weight, and their band itself lies lower. The alloy of the second layer has only its small cell. An alloy's small cell can split its top valence bands without any strain, which lifts its valence edge. The small cell also mixes the valleys, so the conduction edge can lie 0.3 eV or more above the cell's lowest level, and is then uncertain by about 0.1. The line-up is the mean over two cuts of the alloy's cell, of which the first is shown. The check against measurements was made without the larger cells, so it doesn't test that step.", "definition": "A barrier is the step in energy that a carrier meets in passing from the first layer into the second, as the mean of the superlattice's two interfaces. For electrons it is the second layer's conduction edge less the first's, and for holes the first layer's valence edge less the second's.", "barriers_eV": {"HSE06": {"electrons": 0.629, "holes": -0.073}, "HSE06 with spin–orbit coupling": {"electrons": 0.629, "holes": -0.075}}, "alignment_as_calculated": "of type II, with electrons in the first layer and holes in the second, whose edges lie 2.82 eV apart, though its smaller barrier is near enough to zero for the method's error to change the type", "fields_along_0001_in_the_superlattices_layers_MV_per_cm": [-3.0, 1.1], "first_layer": {"material": "In0.375Al0.625N", "cell": "one special quasirandom structure of 32 atoms, and 12 random cells of 256 for its edges", "unstrained_a_by_Vegards_law_A": 3.267, "mean_strain_in_plane_percent": -1.19, "strain_along_growth_axis_percent": 1.2, "mean_tensile_stress_in_plane_GPa": -3.9, "mean_bond_lengths_A": {"Al–N": 1.914, "In–N": 2.109}, "band_gap_eV": {"HSE06": 2.889, "HSE06 with spin–orbit coupling": 2.892}, "standard_errors_of_the_random_cells_mean_eV": {"valence_edge": 0.025, "conduction_edge": 0.006, "gap": 0.029}, "small_cells_HSE06_valleys_above_its_own_conduction_edge_eV": {"Γ": [0.0], "U": [2.19, 2.17, 2.18], "K": [2.74], "M": [3.01, 3.0, 3.11]}, "small_cells_r2SCAN_splitting_of_top_two_valence_bands_by_strain_and_its_low_symmetry_eV": 0.026, "small_cells_own_highest_level_above_the_valence_edge_eV": 0.113, "structure_before_relaxing": {"cell_A": [[6.456, 0.0, 0.0], [-3.228, 5.591, 0.0], [0.0, 0.0, 10.574]], "symbols": ["In", "N", "Al", "N", "Al", "N", "In", "N", "Al", "N", "In", "N", "Al", "N", "Al", "N", "Al", "N", "Al", "N", "Al", "N", "In", "N", "Al", "N", "Al", "N", "In", "N", "In", "N"], "positions_A": [[0.0, 1.864, 1.322], [0.0, 1.864, 3.304], [1.614, 0.932, 3.965], [1.614, 0.932, 0.661], [0.0, 1.864, 6.609], [0.0, 1.864, 8.591], [1.614, 0.932, 9.252], [1.614, 0.932, 5.948], [-1.614, 4.659, 1.322], [-1.614, 4.659, 3.304], [0.0, 3.727, 3.965], [0.0, 3.727, 0.661], [-1.614, 4.659, 6.609], [-1.614, 4.659, 8.591], [0.0, 3.727, 9.252], [0.0, 3.727, 5.948], [3.228, 1.864, 1.322], [3.228, 1.864, 3.304], [4.842, 0.932, 3.965], [4.842, 0.932, 0.661], [3.228, 1.864, 6.609], [3.228, 1.864, 8.591], [4.842, 0.932, 9.252], [4.842, 0.932, 5.948], [1.614, 4.659, 1.322], [1.614, 4.659, 3.304], [3.228, 3.727, 3.965], [3.228, 3.727, 0.661], [1.614, 4.659, 6.609], [1.614, 4.659, 8.591], [3.228, 3.727, 9.252], [3.228, 3.727, 5.948]]}, "structure_after_relaxing": {"cell_A": [[6.456, 0.0, 0.0], [-3.228, 5.591, 0.0], [0.0, 0.0, 10.624]], "symbols": ["In", "N", "Al", "N", "Al", "N", "In", "N", "Al", "N", "In", "N", "Al", "N", "Al", "N", "Al", "N", "Al", "N", "Al", "N", "In", "N", "Al", "N", "Al", "N", "In", "N", "In", "N"], "positions_A": [[0.009, 1.874, 1.38], [0.013, 1.71, 3.485], [1.61, 0.905, 4.025], [1.759, 0.868, 0.772], [-0.014, 1.864, 6.58], [-0.011, 2.01, 8.507], [1.638, 0.934, 9.243], [1.613, 0.908, 5.959], [-1.61, 4.678, 1.377], [-1.727, 4.748, 3.264], [-0.014, 3.747, 3.997], [-0.026, 3.874, 0.621], [-1.614, 4.633, 6.585], [-1.511, 4.576, 8.482], [-0.032, 3.736, 9.261], [-0.114, 3.657, 6.081], [3.214, 1.845, 1.476], [3.216, 1.85, 3.393], [4.847, 0.927, 3.986], [4.69, 0.876, 0.834], [3.248, 1.876, 6.461], [3.229, 1.895, 8.316], [4.805, 0.971, 9.322], [4.855, 1.051, 5.882], [1.589, 4.669, 1.376], [1.728, 4.732, 3.289], [3.247, 3.743, 3.916], [3.225, 3.708, 0.918], [1.653, 4.649, 6.627], [1.502, 4.58, 8.731], [3.26, 3.692, 9.383], [3.369, 3.673, 5.823]]}}, "second_layer": {"material": "Al0.25Ga0.75N", "cell": "one special quasirandom structure of 32 atoms", "unstrained_a_by_Vegards_law_A": 3.162, "mean_strain_in_plane_percent": 2.09, "strain_along_growth_axis_percent": -0.91, "mean_tensile_stress_in_plane_GPa": 9.1, "mean_bond_lengths_A": {"Al–N": 1.916, "Ga–N": 1.967}, "band_gap_eV": {"HSE06": 3.445, "HSE06 with spin–orbit coupling": 3.445}, "HSE06_valleys_above_conduction_edge_eV": {"Γ": [0.0], "U": [2.03, 2.02, 2.02], "M": [2.61, 2.59, 2.59], "K": [2.95]}, "r2SCAN_splitting_of_top_two_valence_bands_by_strain_and_the_cells_low_symmetry_eV": 0.164, "structure_before_relaxing": {"cell_A": [[6.456, 0.0, 0.0], [-3.228, 5.591, 0.0], [0.0, 0.0, 10.13]], "symbols": ["Al", "N", "Ga", "N", "Ga", "N", "Ga", "N", "Ga", "N", "Al", "N", "Ga", "N", "Ga", "N", "Ga", "N", "Ga", "N", "Al", "N", "Ga", "N", "Ga", "N", "Ga", "N", "Al", "N", "Ga", "N"], "positions_A": [[0.0, 1.864, 1.266], [0.0, 1.864, 3.166], [1.614, 0.932, 3.799], [1.614, 0.932, 0.633], [0.0, 1.864, 6.331], [0.0, 1.864, 8.23], [1.614, 0.932, 8.863], [1.614, 0.932, 5.698], [-1.614, 4.659, 1.266], [-1.614, 4.659, 3.166], [0.0, 3.727, 3.799], [0.0, 3.727, 0.633], [-1.614, 4.659, 6.331], [-1.614, 4.659, 8.23], [0.0, 3.727, 8.863], [0.0, 3.727, 5.698], [3.228, 1.864, 1.266], [3.228, 1.864, 3.166], [4.842, 0.932, 3.799], [4.842, 0.932, 0.633], [3.228, 1.864, 6.331], [3.228, 1.864, 8.23], [4.842, 0.932, 8.863], [4.842, 0.932, 5.698], [1.614, 4.659, 1.266], [1.614, 4.659, 3.166], [3.228, 3.727, 3.799], [3.228, 3.727, 0.633], [1.614, 4.659, 6.331], [1.614, 4.659, 8.23], [3.228, 3.727, 8.863], [3.228, 3.727, 5.698]]}, "structure_after_relaxing": {"cell_A": [[6.456, 0.0, 0.0], [-3.228, 5.591, 0.0], [0.0, 0.0, 10.162]], "symbols": ["Al", "N", "Ga", "N", "Ga", "N", "Ga", "N", "Ga", "N", "Al", "N", "Ga", "N", "Ga", "N", "Ga", "N", "Ga", "N", "Al", "N", "Ga", "N", "Ga", "N", "Ga", "N", "Al", "N", "Ga", "N"], "positions_A": [[-0.002, 1.865, 1.261], [-0.004, 1.905, 3.17], [1.61, 0.936, 3.792], [1.577, 0.952, 0.677], [0.0, 1.87, 6.322], [-0.0, 1.866, 8.27], [1.616, 0.936, 8.874], [1.649, 0.954, 5.747], [-1.613, 4.657, 1.259], [-1.582, 4.637, 3.223], [0.002, 3.723, 3.793], [0.002, 3.686, 0.672], [-1.606, 4.658, 6.321], [-1.609, 4.66, 8.276], [0.006, 3.727, 8.876], [0.037, 3.746, 5.693], [3.23, 1.864, 1.25], [3.23, 1.866, 3.198], [4.845, 0.933, 3.802], [4.879, 0.949, 0.668], [3.23, 1.863, 6.33], [3.228, 1.86, 8.23], [4.84, 0.928, 8.864], [4.808, 0.913, 5.766], [1.612, 4.659, 1.261], [1.58, 4.64, 3.219], [3.225, 3.727, 3.812], [3.225, 3.729, 0.646], [1.609, 4.658, 6.317], [1.608, 4.659, 8.22], [3.221, 3.726, 8.851], [3.193, 3.706, 5.775]]}}, "superlattice_before_relaxing": {"cell_A": [[6.456, 0.0, 0.0], [-3.228, 5.591, 0.0], [0.0, 0.0, 31.179]], "symbols": ["In", "N", "Al", "N", "Al", "N", "In", "N", "Al", "N", "In", "N", "Al", "N", "Al", "N", "Al", "N", "Al", "N", "Al", "N", "In", "N", "Al", "N", "Al", "N", "In", "N", "In", "N", "In", "N", "Al", "N", "Al", "N", "In", "N", "Al", "N", "Al", "N", "Al", "N", "Al", "N", "Al", "N", "Ga", "N", "Ga", "N", "Ga", "N", "Ga", "N", "Al", "N", "Ga", "N", "Ga", "N", "Ga", "N", "Ga", "N", "Al", "N", "Ga", "N", "Ga", "N", "Ga", "N", "Al", "N", "Ga", "N", "Al", "N", "Ga", "N", "Ga", "N", "Al", "N", "Ga", "N", "Ga", "N", "Ga", "N", "Ga", "N"], "positions_A": [[0.009, 1.874, 1.38], [0.013, 1.71, 3.485], [1.61, 0.905, 4.025], [1.759, 0.868, 0.772], [-0.014, 1.864, 6.58], [-0.011, 2.01, 8.507], [1.638, 0.934, 9.243], [1.613, 0.908, 5.959], [-1.61, 4.678, 1.377], [-1.727, 4.748, 3.264], [-0.014, 3.747, 3.997], [-0.026, 3.874, 0.621], [-1.614, 4.633, 6.585], [-1.511, 4.576, 8.482], [-0.032, 3.736, 9.261], [-0.114, 3.657, 6.081], [3.214, 1.845, 1.476], [3.216, 1.85, 3.393], [4.847, 0.927, 3.986], [4.69, 0.876, 0.834], [3.248, 1.876, 6.461], [3.229, 1.895, 8.316], [4.805, 0.971, 9.322], [4.855, 1.051, 5.882], [1.589, 4.669, 1.376], [1.728, 4.732, 3.289], [3.247, 3.743, 3.916], [3.225, 3.708, 0.918], [1.653, 4.649, 6.627], [1.502, 4.58, 8.731], [3.26, 3.692, 9.383], [3.369, 3.673, 5.823], [0.009, 1.874, 12.004], [0.013, 1.71, 14.109], [1.61, 0.905, 14.649], [1.759, 0.868, 11.395], [-1.61, 4.678, 12.001], [-1.727, 4.748, 13.887], [-0.014, 3.747, 14.621], [-0.026, 3.874, 11.245], [3.214, 1.845, 12.1], [3.216, 1.85, 14.017], [4.847, 0.927, 14.61], [4.69, 0.876, 11.458], [1.589, 4.669, 11.999], [1.728, 4.732, 13.913], [3.247, 3.743, 14.539], [3.225, 3.708, 11.542], [-0.002, 1.865, 17.197], [-0.004, 1.905, 19.105], [1.61, 0.936, 19.728], [1.577, 0.952, 16.612], [0.0, 1.87, 22.258], [-0.0, 1.866, 24.206], [1.616, 0.936, 24.81], [1.649, 0.954, 21.682], [-1.613, 4.657, 17.195], [-1.582, 4.637, 19.159], [0.002, 3.723, 19.728], [0.002, 3.686, 16.607], [-1.606, 4.658, 22.256], [-1.609, 4.66, 24.211], [0.006, 3.727, 24.811], [0.037, 3.746, 21.628], [3.23, 1.864, 17.186], [3.23, 1.866, 19.133], [4.845, 0.933, 19.737], [4.879, 0.949, 16.604], [3.23, 1.863, 22.265], [3.228, 1.86, 24.165], [4.84, 0.928, 24.8], [4.808, 0.913, 21.701], [1.612, 4.659, 17.197], [1.58, 4.64, 19.154], [3.225, 3.727, 19.747], [3.225, 3.729, 16.581], [1.609, 4.658, 22.253], [1.608, 4.659, 24.155], [3.221, 3.726, 24.786], [3.193, 3.706, 21.71], [-0.002, 1.865, 27.359], [-0.004, 1.905, 29.268], [1.61, 0.936, 29.89], [1.577, 0.952, 26.774], [-1.613, 4.657, 27.357], [-1.582, 4.637, 29.321], [0.002, 3.723, 29.891], [0.002, 3.686, 26.769], [3.23, 1.864, 27.348], [3.23, 1.866, 29.295], [4.845, 0.933, 29.9], [4.879, 0.949, 26.766], [1.612, 4.659, 27.359], [1.58, 4.64, 29.316], [3.225, 3.727, 29.909], [3.225, 3.729, 26.743]]}, "superlattice_after_relaxing": {"cell_A": [[6.456, 0.0, 0.0], [-3.228, 5.591, 0.0], [0.0, 0.0, 31.179]], "symbols": ["In", "N", "Al", "N", "Al", "N", "In", "N", "Al", "N", "In", "N", "Al", "N", "Al", "N", "Al", "N", "Al", "N", "Al", "N", "In", "N", "Al", "N", "Al", "N", "In", "N", "In", "N", "In", "N", "Al", "N", "Al", "N", "In", "N", "Al", "N", "Al", "N", "Al", "N", "Al", "N", "Al", "N", "Ga", "N", "Ga", "N", "Ga", "N", "Ga", "N", "Al", "N", "Ga", "N", "Ga", "N", "Ga", "N", "Ga", "N", "Al", "N", "Ga", "N", "Ga", "N", "Ga", "N", "Al", "N", "Ga", "N", "Al", "N", "Ga", "N", "Ga", "N", "Al", "N", "Ga", "N", "Ga", "N", "Ga", "N", "Ga", "N"], "positions_A": [[0.023, 1.857, 1.343], [0.029, 1.723, 3.455], [1.629, 0.919, 3.976], [1.77, 0.873, 0.709], [-0.003, 1.876, 6.541], [-0.006, 2.018, 8.481], [1.637, 0.941, 9.231], [1.627, 0.919, 5.924], [-1.6, 4.69, 1.331], [-1.72, 4.76, 3.224], [0.006, 3.765, 3.942], [0.019, 3.885, 0.707], [-1.602, 4.643, 6.549], [-1.509, 4.587, 8.457], [-0.032, 3.743, 9.234], [-0.104, 3.668, 6.041], [3.241, 1.854, 1.378], [3.24, 1.864, 3.325], [4.864, 0.944, 3.953], [4.721, 0.872, 0.727], [3.256, 1.883, 6.438], [3.228, 1.901, 8.299], [4.809, 0.978, 9.296], [4.862, 1.062, 5.856], [1.635, 4.686, 1.35], [1.761, 4.752, 3.263], [3.268, 3.75, 3.882], [3.242, 3.726, 0.801], [1.662, 4.657, 6.592], [1.504, 4.587, 8.708], [3.263, 3.701, 9.359], [3.38, 3.678, 5.796], [-0.012, 1.883, 12.001], [-0.018, 1.717, 14.119], [1.593, 0.911, 14.626], [1.742, 0.872, 11.401], [-1.625, 4.678, 11.998], [-1.745, 4.737, 13.903], [-0.021, 3.753, 14.645], [-0.042, 3.879, 11.232], [3.204, 1.851, 12.089], [3.204, 1.854, 14.017], [4.823, 0.908, 14.611], [4.676, 0.883, 11.441], [1.573, 4.674, 11.976], [1.702, 4.73, 13.891], [3.206, 3.747, 14.538], [3.212, 3.713, 11.529], [-0.018, 1.826, 17.192], [-0.016, 1.87, 19.105], [1.601, 0.925, 19.741], [1.568, 0.927, 16.542], [-0.006, 1.862, 22.277], [-0.001, 1.86, 24.23], [1.612, 0.93, 24.852], [1.646, 0.946, 21.697], [-1.653, 4.652, 17.217], [-1.609, 4.627, 19.174], [-0.009, 3.704, 19.714], [-0.017, 3.676, 16.756], [-1.608, 4.646, 22.277], [-1.608, 4.654, 24.237], [0.006, 3.72, 24.852], [0.031, 3.734, 21.628], [3.213, 1.858, 17.139], [3.217, 1.856, 19.105], [4.829, 0.922, 19.751], [4.854, 0.927, 16.531], [3.224, 1.852, 22.299], [3.227, 1.852, 24.199], [4.843, 0.923, 24.843], [4.797, 0.904, 21.716], [1.62, 4.655, 17.21], [1.582, 4.631, 19.163], [3.212, 3.708, 19.771], [3.212, 3.728, 16.471], [1.599, 4.647, 22.275], [1.605, 4.654, 24.181], [3.22, 3.722, 24.819], [3.186, 3.692, 21.733], [0.005, 1.868, 27.431], [0.008, 1.913, 29.359], [1.645, 0.929, 29.947], [1.579, 0.951, 26.823], [-1.609, 4.652, 27.408], [-1.575, 4.634, 29.37], [0.012, 3.753, 29.976], [0.008, 3.683, 26.815], [3.235, 1.869, 27.393], [3.24, 1.88, 29.336], [4.831, 0.929, 29.959], [4.887, 0.949, 26.816], [1.62, 4.654, 27.413], [1.596, 4.637, 29.373], [3.238, 3.727, 29.998], [3.23, 3.73, 26.777]]}, "run_times": ["r²SCAN+rVV10 relaxation of the 32-atom cell in our DFT code (32 atoms): 10 s on 16 vCPUs (AMD EPYC).", "HSE06 levels of the 32-atom cell in our DFT code (32 atoms): 32 s on 16 vCPUs (Intel Xeon).", "r²SCAN+rVV10 relaxation of a random cell of 256 atoms in our DFT code, 12 runs (256 atoms): 114 to 511 s each on 32 vCPUs (AMD EPYC, Intel Xeon).", "HSE06 levels of a random cell of 256 atoms in our DFT code, 6 runs (256 atoms): 87 to 468 s each on 32 vCPUs (AMD EPYC, Intel Xeon).", "HSE06 levels of a random cell of 256 atoms in our DFT code, 6 runs (256 atoms): 12 to 25 s each on one H100."]}